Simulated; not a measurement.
{"step": "WOCl4* → WOCl3* + Cl*", "face": "tetragonal WSi₂(112)", "about": "Part of a network of reactions for the thermal atomic layer deposition of WSi2 on itself. The slab was cut from the crystal at rev-vdW-DF2's lattice (a = 3.226, c = 7.858 Å), and is 8.4 Å thick, with its lowest 57% of atoms held and Si outermost. In rev-vdW-DF2 it had the lowest surface energy of 19 endings of 9 low-index faces that aren't polar, each in its smallest cell, at chemical potentials midway between those of the film's equilibria with its two neighbouring solids. In rev-vdW-DF2's tests of this slab with Cl, CO and an adatom, a finer k-mesh than the energies' moved an energy of adsorption by up to 0.005 eV (0.3%), a wider cell (where the site was the same) by 0.04 eV (2.4%), and more held layers by 0.09 eV (5.5%), where the percentages are of those energies' mean size. Its outer atoms shift off their symmetric places, in patterns that lie within 0.02 eV a cell of one another. The film is taken to be this form of the crystal, though it may grow in another, or be amorphous.", "method": "Plane-wave PAW DFT in our DFT code. rev-vdW-DF2 made the structures and vibrations, from starts that learned potentials proposed, and r²SCAN+rVV10, optB88-vdW and RPBE are single points on those structures. optB88-vdW is close kin to rev-vdW-DF2, so their agreement shows little, and RPBE has no dispersion, so it binds large fragments too weakly. A star marks what is adsorbed. Each fragment is alone in its cell on a clean face, where a film that grows is crowded and rough. Energies are electronic, with no zero-point energy unless they say so. The slab is W24Si60, with its lowest 48 atoms held, in a cell of 1.24 nm² by 27.5 Å, with a dipole correction. Its k-mesh is 2×2 shifted for structures and 3×3 for energies, which are extrapolated from a Gaussian smearing of 0.2 eV. Each energy had a search for lower electronic states. rev-vdW-DF2's also tested for a magnet, and the other methods have spin only where it found one. Wavenumbers are with the slab held still, so by the reduced mass the stretch of a bond to one of its atoms is too low, by up to about half where that atom is much the lighter. Reactants and products are each at their lowest found, and apart, from runs that aren't among those timed here. For a metal complex that any cycle doses, a whole silane, H2, O2, O3 and N2O, that is only among the forms in which it lands from the gas. Free molecules and solids were relaxed in rev-vdW-DF2 too, in cells and meshes of their own, and each method has one cutoff for them and the slab. Atoms count as bonded within 1.22 times the sum of their covalent radii plus 0.1 Å, and hollows of different stacking aren't told apart.", "search": "The learned potential PET-MAD began 18 scans and 40 guesses with the bonds half made, and refined the lowest, which it also tried at 24 other places. Another learned potential climbed from 32 copies of the lowest tops. A second search began from a low pose of WOCl4* that DFT had relaxed. DFT tried 6 of the lowest paths, and a lower one may exist. Moves between sites and conformers are taken to be faster than the step. One calculator jumped between all these structures, which is the likely cause of any warning on its trajectory's energy.", "known_errors": ["Against 15 barriers of small molecules on Ru, Rh, Ir and NiAl, derived from measurements (three are those of functionals that match molecular beams, one of them RPBE), the mean absolute error was 0.41 eV (46% of the mean size) in rev-vdW-DF2, 0.50 (55%) in r²SCAN+rVV10, 0.35 (39%) in optB88-vdW and 0.16 (18%) in RPBE. On average rev-vdW-DF2 put the 7 from the gas 0.56 eV (77%) too low, the 5 splittings on the surface 0.29 eV (31%) too low and the 3 recombinations 0.28 eV (22%) too high. In rev-vdW-DF2, 29 differences between them of over 0.2 eV (0.87 on average) were 58% off, and 86% had the right sign. So rev-vdW-DF2 missed our pass mark (0.2 eV and 25%, with differences under 50% off and 85% right in sign). RPBE met it. Trends between faces are barely tested. No measured case had a halogen, a precursor or a large ligand, or was on Mo or a silicide.", "In all 26 whole reactions that were checked against tabulated enthalpies (of metal halides, carbonyls and RuO₄), all four methods put the way from the gaseous precursor to the film too far uphill, by a mean 1.6 to 1.9 eV a molecule (47% to 57% of the mean size). Their spread doesn't show this error, and how it's shared among the steps is unknown.", "A random 162 steps were searched again on PET-MAD alone, about three times as hard and from another seed. In rev-vdW-DF2 its top was over 0.1 eV lower (about 14% of a typical barrier) in 24, and that much higher in 11. Only 10 of the lower ones were converged saddles that lead to the products, and those were at most 0.5 eV lower.", "As a test of the program alone, VASP made r²SCAN+rVV10 single points on the same structures for 1099 steps of smaller fragments without spin. Its barriers differed from our DFT code's by a mean 0.004 eV (0.6% of their mean size), and by at most 0.03."], "outcome": "The top is a saddle that was converged on DFT's forces, with a negative curvature along its mode. DFT relaxations from its two sides gave the structures before and after it. Those could stop at 0.05 eV/Å, so either may be a shelf and no true minimum. The saddle's mode hardly changes the reacting W–Cl distance, so it's mainly another motion, such as a turn, a slide or an approach to the slab.", "top_above_the_reactants_eV": {"rev-vdW-DF2": 0.36, "r²SCAN+rVV10": 0.26, "optB88-vdW": 0.34, "RPBE": 0.36, "range": "0.10 eV, 30% of their mean size (0.10 eV without RPBE)"}, "top_above_the_free_molecule_eV": {"rev-vdW-DF2": -1.96, "r²SCAN+rVV10": -2.3, "optB88-vdW": -2.07, "RPBE": -0.47, "range": "1.83 eV, 108% of their mean size (0.34 eV without RPBE)", "signs": "agree"}, "reaction_energy_eV": {"rev-vdW-DF2": -1.2, "r²SCAN+rVV10": -1.39, "optB88-vdW": -1.09, "RPBE": -1.05, "range": "0.34 eV, 29% of their mean size (0.30 eV without RPBE)", "signs": "agree"}, "rates": {"about": "By transition-state theory, at kT/h over the highest in free energy of the top and the two sides, with no tunnelling, diffusion or count of equivalent paths. Where two fragments meet, a constant is per site, and is to be multiplied by both coverages. The adsorbate's atoms vibrate harmonically on a rigid slab, with imaginary modes and those under 50 cm⁻¹ raised to that, which understates the entropy of what is loosely bound.", "°C": [200, 300, 400], "forward": {"rev-vdW-DF2_zero_point_change_to_the_top_eV": -0.01, "rev-vdW-DF2_prefactor_over_the_top_at_300_°C_per_s": "2.4e+12", "log10_rate_constant_per_s": {"rev-vdW-DF2": [8.6, 9.3, 9.8], "r²SCAN+rVV10": [9.7, 10.2, 10.5], "optB88-vdW": [8.8, 9.4, 9.9], "RPBE": [8.7, 9.3, 9.8], "range": [1.1, 0.9, 0.7], "range_without_RPBE": [1.1, 0.9, 0.7]}}, "backward": {"rev-vdW-DF2_zero_point_change_to_the_top_eV": -0.01, "rev-vdW-DF2_prefactor_over_the_top_at_300_°C_per_s": "5.2e+12", "log10_rate_constant_per_s": {"rev-vdW-DF2": [-3.8, -0.9, 1.2], "r²SCAN+rVV10": [-4.8, -1.7, 0.4], "optB88-vdW": [-2.5, 0.2, 2.0], "RPBE": [-2.1, 0.5, 2.3], "range": [2.7, 2.2, 1.9], "range_without_RPBE": [2.3, 1.9, 1.6]}}, "from_the_gas": {"about": "Of an ideal gas that is trapped at every collision, and then either leaves or takes this step, on 15 sites a nm².", "collisions_per_site_and_s_at_10_Pa": [4400.0, 4000.0, 3700.0], "log10_chance_per_collision": {"rev-vdW-DF2": [0.0, 0.0, 0.0], "r²SCAN+rVV10": [0.0, 0.0, 0.0], "optB88-vdW": [0.0, 0.0, 0.0], "RPBE": [-0.8, -1.5, -1.9], "range": [0.8, 1.5, 1.9], "range_without_RPBE": [0.0, 0.0, 0.0]}}}, "in_rev-vdW-DF2": {"apart": {"WOCl4*": "W to 1 Si and 1 W; Cl to 1 Si; O to 1 Si", "WOCl3*": "W to 5 Si and 2 W; Cl to 1 Si (×2); O to 1 Si and 1 W", "Cl*": "Cl to 1 Si"}, "along_the_path": {"before": {"eV_against_the_top_on_the_structures_mesh": -0.39, "parting_W1–Cl2_Å": 2.79, "bonded": "W to 2 Si and 1 W; Cl to 1 Si; O to 1 Si"}, "top": {"eV_against_the_top_on_the_structures_mesh": 0.0, "parting_W1–Cl2_Å": 3.79, "bonded": "W to 2 Si and 1 W; Cl to 1 Si (×2); O to 1 Si"}, "after": {"eV_against_the_top_on_the_structures_mesh": -0.04, "parting_W1–Cl2_Å": 3.88, "bonded": "W to 2 Si and 1 W; Cl to 1 Si (×2); O to 1 Si"}}, "at_the_top": {"bonds_to_the_slab_Å": {"W1–Si(s)": [2.44, 3.14], "W1–W(s)": [3.35], "Cl2–Si(s)": [2.1], "Cl3–Si(s)": [2.47], "O6–Si(s)": [1.74]}, "own_bonds_Å": {"W1–Cl3": 2.43, "W1–Cl4": 2.34, "W1–Cl5": 2.31, "W1–O6": 1.85}, "bader_charge_e": -1.83, "bader_charges_e": {"W1": 1.68, "Cl2": -0.72, "Cl3": -0.55, "Cl4": -0.52, "Cl5": -0.48, "O6": -1.25}, "work_function_eV": {"clean": 4.63, "with_it": 5.37}, "d_band_centre_of_the_bonded_atoms_when_clean_eV": -0.31, "moment_of_the_cell_μB": 0.61, "largest_move_of_a_slab_atom_Å": 0.72, "wavenumbers_cm-1": "13i 39 63 66 82 89 108 131 145 177 199 238 264 306 313 357 472 654", "structure_Å": "W1 0.00 0.00 1.92; Cl2 2.20 3.08 2.14; Cl3 -0.07 -2.43 1.86; Cl4 -0.98 2.08 2.36; Cl5 -0.45 -0.39 4.15; O6 1.80 -0.07 1.50; W(s) 0.27 1.19 -1.20; Si(s) 2.38 0.20 -0.12; Si(s) -1.55 -0.21 0.05; Si(s) 1.94 2.86 0.07; Si(s) -0.71 -3.00 -0.46"}}, "doubts": ["Some of these results are doubtful; see the notes after them."], "notes_on_the_results": {"doubts": ["WOCl3* moves an atom of the slab by 1.48 Å, so it doesn't simply lie on the face as that was cut."]}, "run_times": ["a search for a fragment's poses with the learned potential PET-MAD (90 atoms): 871 s on 16 vCPUs (AMD EPYC).", "a search for a step's saddles with the learned potential PET-MAD, 2 runs (90 atoms): 1,750 to 2,254 s each on 16 vCPUs (AMD EPYC).", "rev-vdW-DF2 search for a saddle and its ends in our DFT code, with the learned potential PET-MAD choosing the steps, 3 runs (90 atoms): 1,402 to 3,973 s each on 16 vCPUs (AMD EPYC, Intel Xeon).", "rev-vdW-DF2 relaxation of a slab in our DFT code (84 atoms): 26 s on 16 vCPUs (AMD EPYC).", "rev-vdW-DF2 single point on a slab in our DFT code, with a search for lower electronic states, 3 runs (84 to 90 atoms): 15 to 581 s each on 16 vCPUs (AMD EPYC, Intel Xeon).", "r²SCAN+rVV10 single point on a slab in our DFT code, with a search for lower electronic states, 2 runs (84 to 90 atoms): 90 to 454 s each on 16 vCPUs (AMD EPYC).", "optB88-vdW single point on a slab in our DFT code, with a search for lower electronic states, 2 runs (84 to 90 atoms): 30 to 456 s each on 16 vCPUs (AMD EPYC).", "RPBE single point on a slab in our DFT code, with a search for lower electronic states, 2 runs (84 to 90 atoms): 39 to 247 s each on 16 vCPUs (AMD EPYC, Intel Xeon).", "searches for saddles and their ends with a learned potential, and not DFT (90 atoms): 23 s on one shared H100.", "rev-vdW-DF2 force constants of an adsorbate by finite differences in our DFT code (90 atoms): 1,412 s on 16 vCPUs (Intel Xeon)."]}